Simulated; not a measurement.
{"formula": "SmTe", "space_group": "Fm-3m", "property": "the gap and the moments in a hybrid functional", "method": {"name": "a hybrid functional, starting from the crystal as relaxed in r²SCAN+U (U = 5 eV on Sm)", "program": "dft", "settings": {"hybrid": "r2SCAN0"}, "run_in": "r²SCAN0", "as_run": ["The DFT code calculated the crystal as relaxed in r²SCAN+U, with no atom moved and in its magnetic order, in r²SCAN0, which has 25% exact exchange at every range, with the rest of exchange and correlation from r²SCAN."], "in_general": "Bands and any moments are made self-consistent in the hybrid from the ground state's magnetic order, with atoms held and without spin–orbit coupling. The less a crystal screens, the more exact exchange it needs. In our tests against 125 nonmagnetic solids' measured gaps, HSE06 was mostly nearer where PBE0 gave under 5 eV, which averaged 0.5 too wide. PBE0 was nearer above. Beyond 6.5 eV both fell short. The DFT code gives the levels and the moments, and our own scripts find the band edges among them.", "caveats": ["Spin–orbit coupling, which is left out, may narrow this gap. In our tests on 257 tellurides, pooled over methods from PBE and r²SCAN to hybrids and G₀W₀, it took 0.2 eV off the gap in the median, and up to 0.6.", "Its ground states have the 4f electrons of Sm in the valence, without multiplets, so a moment is a spin moment alone. The real Sm²⁺ ion has no moment in its ground state, since its orbital moment cancels its spin. So the magnetic order here isn't real, though in our tests with r²SCAN+U it moved the gap by 0.5 eV."]}, "notes": ["The DFT code calculated the crystal as relaxed in r²SCAN+U, with no atom moved and in its magnetic order, in r²SCAN0, which has 25% exact exchange at every range, with the rest of exchange and correlation from r²SCAN."], "structure": {"cell": {"a": 6.65}, "sites": [["Sm", "4a", 0, 0, 0], ["Te", "4b", 0.5, 0.5, 0.5]], "relaxed_in": "r²SCAN+U (U = 5 eV on Sm)", "starting_structure": "a measured one from the Crystallography Open Database"}, "values": {"band_gap_by_r²SCAN0_in_eV": 1.72}, "notes_on_the_results": {"notes": ["Band gap (r²SCAN0): 1.72 eV, indirect. The least direct gap is 1.97 eV. That is in the zone of the magnetic cell, which is twice as large as the crystal's primitive cell and folds its bands. Spin–orbit coupling, which is left out, may narrow this gap. In our tests on 257 tellurides, pooled over methods from PBE and r²SCAN to hybrids and G₀W₀, it took 0.2 eV off the gap in the median, and up to 0.6. r²SCAN+U's own gap is 1.04 eV, and its least direct gap is 1.49 eV.", "Moments in r²SCAN0: Sm 5.96 (5.95 before) μB, with a net moment of 0.00 μB per formula unit."]}, "run_times": {"this_calculation": ["r²SCAN0 single point with band energies (4 atoms, 49 k-points, bands at 3 k-points, spin-polarised): 45 s on 16 vCPUs (AMD EPYC)."]}}